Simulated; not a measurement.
{"formula": "EuCd2I6", "space_group": "R-3m", "property": "magnetic ground state among collinear orders", "method": {"name": "r²SCAN+rVV10", "program": "dft", "known_error": "On compounds whose moments are Eu's in our tests, it told rightly whether a magnet has a net moment or is an antiferromagnet in 40 of 65, gave a net moment to 25 of the 51 antiferromagnets, and gave moments to all 6 that have no magnetic order. Its competing phases and elements may have used any of our builds. Put on one zero, their energies agreed within 0.13 meV per atom in nine of ten, but about one magnetic run in fifty ended in another state."}, "notes": ["The moments are spins alone, and a site's is that within a sphere whose radius is about 0.4 of its atom's shortest bond.", "A label such as I3 counts that element's sites, in the structure's order.", "The values with spin–orbit coupling rest on a further run, with no atom moved and the spins started along c. All the others leave it out.", "r²SCAN can make the volume of a compound of divalent Eu 5% too small.", "r²SCAN puts europium's filled 4f states too high, so the real gap may be much wider than r²SCAN's.", "The ground state's two gaps alone don't show whether spin–orbit coupling has inverted the bands.", "With spin–orbit coupling a gap in r²SCAN+rVV10 is usually too narrow, unless the bands are inverted, so it needn't be nearer the real one than the gap without."], "caution": "Some of these results are doubtful; see the notes after them.", "values": {"magnetic_order": "ferromagnetic", "kind_of_order_is_decided_in_this_method": false, "net_moment_μB_per_formula_unit": 7.0, "magnetisation_T": 0.24, "site_moments_μB": {"Eu": 6.91, "I3": -0.04}, "with_spin_orbit": {"sizes_of_spin_moments_μB": {"Eu": 6.88}, "net_spin_moment_μB_per_formula_unit": 6.98}, "without_it_on_the_same_k_points": {"sizes_of_spin_moments_μB": {"Eu": 6.91}, "net_spin_moment_μB_per_formula_unit": 7.0}, "list_of_orders": [{"order": "spins opposed in none of the Eu–Eu pairs at 4.35 Å and all at 21.08 Å", "energy_meV_per_magnetic_atom": 0.0}, {"order": "parallel spins", "energy_meV_per_magnetic_atom": 0}, {"order": "spins opposed in none of the Eu–Eu pairs at 4.35 Å and half at 21.08 Å", "energy_meV_per_magnetic_atom": 0.0}, {"order": "spins opposed in 1/3 of the Eu–Eu pairs at 4.35 Å and 1/3 at 21.08 Å", "energy_meV_per_magnetic_atom": 5.8}]}, "structure": {"cell": {"a": 4.347, "c": 62.801}, "sites": [["Eu", "3a", 0, 0, 0], ["Cd", "6c", 0, 0, 0.4461], ["I", "6c", 0, 0, 0.0861], ["I", "6c", 0, 0, 0.1939], ["I", "6c", 0, 0, 0.302]], "relaxed_in": "r²SCAN+rVV10", "starting_structure": "a calculated one, made by putting other elements into a structure from the Materials Project or the Crystallography Open Database and relaxing it with the learned potential PET-OMat"}, "ground_state": {"method": "r²SCAN+rVV10", "program": "dft", "energy_above_hull_meV_per_atom": 20}, "notes_on_the_results": {"notes": ["By their coarse meshes of k-points, the list's energies can be several meV off.", "The magnetic order is undecided, since the lowest states are too close to rank with confidence. One of them has opposed spins and no net moment, and the values are for another.", "This is the lowest state found from six collinear starts. The list's distances and energies, per Eu, are from rougher runs with fewer k-points, on the structure relaxed from parallel spins. With the full k-points, and relaxed only where that promised a gain, the best other state lies within 0.1 meV per Eu of it. The list leaves out further states, from +11.0 up."]}}